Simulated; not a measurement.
{"formula": "Mn6O11F", "space_group": "C2", "property": "Bader charges", "method": {"name": "r²SCAN+U (U = 1.7 eV on Mn), with Bader's analysis of the density", "program": "our DFT code", "known_error": "In our tests on over 100 crystals, our DFT code's and VASP's mean charges of an element differed by 0.01 e in the median, and by about 0.3 e at most, in perchlorates, where our DFT code's match a calculation with all the electrons."}, "notes": ["A Bader charge is not an oxidation state: in a salt it's usually smaller, and in an alloy it also counts how the atoms share the space.", "Our own script averages the atoms' charges, and gives any maximum of the density on a bond between two like atoms of a non-metal or metalloid to those atoms.", "Electrons between the atoms, as in an electride, count as an atom's unless the density has a maximum there.", "The remaining notes are on the crystal's structure and ground state.", "r²SCAN+U can choose the wrong magnetic order, or give one to a crystal that really has none."], "caution": "The crystal's structure or ground state is in some doubt; see the notes after the results.", "values": {"mean_charges_e": {"Mn": 2.03, "O": -1.04, "F": -0.72}, "mean_basin_volumes_Å3": {"Mn": 6.8, "O": 10.9, "F": 10.4}}, "structure": {"cell": {"a": 8.496, "b": 6.347, "c": 6.841, "beta": 111.55}, "sites": [["Mn", "2a", 0, 0, 0], ["Mn", "2b", 0, 0.0193, 0.5], ["Mn", "4c", 0.1666, 0.5241, 0.6667], ["Mn", "4c", 0.1749, 0.5285, 0.1754], ["O", "2a", 0, 0.7114, 0], ["O", "4c", 0.0658, 0.5215, 0.3703], ["O", "4c", 0.1011, 0.0202, 0.2942], ["O", "4c", 0.1646, 0.2168, 0.6643], ["O", "4c", 0.1655, 0.828, 0.6659], ["O", "4c", 0.2301, 0.0192, 0.0346], ["F", "2a", 0, 0.3204, 0]], "relaxed_in": "r²SCAN+U (U = 1.7 eV on Mn)", "starting_structure": "a calculated one from the Materials Project"}, "ground_state": {"method": "r²SCAN+U", "program": "our DFT code", "energy_above_hull_meV_per_atom": 28, "magnetic_order": "antiferromagnetic", "kind_of_order_is_decided_in_this_method": false}, "notes_on_the_results": {"notes": ["The remaining notes are on the crystal's structure and ground state.", "The magnetic order is undecided, since the lowest states are too close to rank with confidence.", "The crystal comes out as a metal with its U, which suits insulators: a U favours moments, and an order of charges or orbitals that would open a gap can be missed."]}, "run_times": {"this_property": ["Our DFT code, r²SCAN+U single point with Bader charges (36 atoms, 280 k-points, spin-polarised): 3.0 min on 16 vCPUs (AMD EPYC)."]}}